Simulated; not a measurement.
{"formula": "La5MgIn3", "space_group": "P6_3/mcm", "property": "plasma frequency and Fermi velocity", "method": {"name": "r²SCAN", "program": "The DFT code and BoltzTraP2 26.3.1", "known_error": "In our tests on 28 metals, its plasma frequencies missed the measured ones by 13% in the median and were mostly too high, most of all in the magnets Fe and FeSn, at 1.7 and 2.6 times the measured."}, "notes": ["BoltzTraP2 interpolated the bands from 1425 irreducible k-points. The sums over the Fermi surface are at 300 K, without spin–orbit coupling. The plasma frequency is Drude's, unscreened. All electrons are taken to have one mean free path λ, which isn't calculated. Correlations that make electrons heavier are left out.", "These are the figures of the magnetic order that is given, and can change much with that order."], "caution": "The crystal's structure or ground state is in some doubt; see the notes after the results.", "values": {"plasma_frequency_eV": 1.57, "rms_fermi_velocity_1e5_m_per_s": 2.06, "resistivity_times_mean_free_path_1e-16_ohm_m2": 44.1, "lowest_plasma_frequency_eV": 1.43, "highest_plasma_frequency_eV": 1.83, "resistivity_times_mean_free_path_along_best_axis_1e-16_ohm_m2": 33.4, "resistivity_times_mean_free_path_along_worst_axis_1e-16_ohm_m2": 52.4}, "structure": {"cell": {"a": 9.801, "c": 6.934}, "sites": [["La", "4d", "1/3", "2/3", 0], ["La", "6g", 0.3126, 0, 0.25], ["Mg", "2b", 0, 0, 0], ["In", "6g", 0.6523, 0, 0.25]], "relaxed_in": "r²SCAN", "starting_structure": "a calculated one from the Alexandria database"}, "ground_state": {"method": "r²SCAN", "program": "dft", "energy_above_hull_meV_per_atom": 40, "magnetic_order": "antiferromagnetic"}, "notes_on_the_results": {"notes": ["The plasma frequency is 1.43 eV in the ab plane and 1.83 along c, with a root mean square of 1.57. On their own k-mesh, these sums have 0.72 states per eV and atom at the Fermi level.", "The resistivity times λ is 52.4 × 10⁻¹⁶ Ω m² in the ab plane and 33.4 along c, with a harmonic mean of 44.1.", "The remaining notes are on the crystal's structure and ground state.", "DFT often gives a metal weak moments that the real one lacks, so this one's may not be real."]}, "run_times": {"this_property": ["r²SCAN single point with band energies, 12 runs (18 atoms, 175 k-points, spin-polarised): from 76 s (bands at 20 k-points) to 6.9 min (bands at 713 k-points) on 16 vCPUs (AMD EPYC), summing to 51 min.", "BoltzTraP2, band interpolation and Boltzmann transport, 6 runs (18 atoms, 26 bands): from 4 s (48 irreducible k-points) to 32 s (1,425 irreducible k-points) on 4 vCPUs (AMD EPYC), summing to 62 s.", "Together these used 14 vCPU-hours."]}}